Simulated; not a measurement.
{"material": "amorphous Ga₁₉Se₈₁", "family": "selector and phase-change alloys", "design": {"base": "Se", "second": "Ga", "second_percent": 19, "third": null, "third_percent": 0, "fourth": null, "fourth_percent": 0}, "nominal_atomic_percent": {"Ga": 19.0, "Se": 81.0}, "method": "One cell of this glass, which learned potentials quenched from the melt and DFT then relaxed. One cell's values scatter about the glass's. The melts were cooled under a load, which was chosen to bring six trial glasses near their measured densities. So fast a quench leaves more disorder than a real glass has, and the composition may really crystallise or unmix. VASP then calculated the cells in r²SCAN+rVV10 at one k-point, without spin. A cell counts as relaxed if no force is over 0.15 eV/Å. A learned potential proposes how the ions follow a strain or a field, and directions in which it slides are pinned. That can leave one cell's modulus a fifth too high. The moduli are Voigt's averages, an upper bound. Neighbours are counted within 0.4 Å of the sum of their covalent radii but not across four-membered rings, and their means are over the atoms. The mean bond length averages each kind of bond's median. The formation energy is from the elements' crystals and molecules, whose runs had their own cutoff and k-meshes, with no correction. The electrons' responses are plain r²SCAN's. The spectrum is of independent electrons on a finer mesh, with the empty bands raised by HSE06's shift. Tauc's line is fitted where α is 100,000 to 400,000 per cm. The index is at 1550 nm, from that spectrum alone. The index leaves out the defects' absorption, below the Tauc gap or under 0.25 eV in r²SCAN. A nearly gapless cell's index can be a fifth from the others'.", "check_against_measurements": {"summary": "Against measurements on chalcogenide films and glasses, this method's mean error, and its root-mean-square error in a change, were: density 3% low and 4% (32 cases, and 1 with no value); Young's modulus 14% low and 20% (32 cases); index 7% high and 11% (18 cases); dielectric constant κ 4% high and 24% (8 cases, and 2 with no value); Tauc gap 22% low and 29% (27 cases). Over amorphous materials of all sorts, they were 1% high and 2% for 50 bond lengths, and 1% high and 13% for 53 coordination numbers. Between like materials the Tauc gap did no better than predicting no change. There were too few cases to judge dielectric constant κ. No formation energy or thermal conductivity was compared.", "properties": {"density": {"bar": "met", "least_change_taken_as_resolved": "10%"}, "Young's modulus": {"bar": "missed, with an error in a change of 20%, against a bar of 13% and 44% for predicting no change", "least_change_taken_as_resolved": "22%"}, "refractive index": {"bar": "missed, with an error in a change of 11%, against a bar of 3.5% and 22% for predicting no change", "least_change_taken_as_resolved": "13%"}, "mean bond length": {"bar": "missed, with an error in a change of 2.7% among films, against a bar of 2% and 22% for predicting no change", "least_change_taken_as_resolved": "4%"}, "mean coordination number": {"bar": "missed, with an error in a change of 13% (15% among films), against a bar of 10% and 69% for predicting no change", "least_change_taken_as_resolved": "17%"}}, "failed": {"Tauc gap, between like materials": "an error in a change of 29%, against a bar of 9% and 24% for predicting no change"}}, "atoms_in_the_cell": {"Ga": 18, "Se": 79}, "density_g_per_cm3": 4.372, "youngs_modulus_gpa": 17.863, "mean_coordination": 2.515, "mean_bond_length_angstrom": 2.402, "formation_energy_ev_per_atom": -0.228, "bulk_modulus_gpa": 13.871, "shear_modulus_gpa": 6.949, "failures": [], "structure_from_the_learned_potential": {"cubic_cell_side_angstrom": 14.14, "positions_angstrom": {"Ga": [[6.334, 8.399, 1.623], [13.097, 10.31, 2.657], [5.913, 10.577, 11.467], [12.22, 0.686, 8.127], [0.833, 1.25, 10.775], [0.461, 2.265, 5.285], [6.583, 0.19, 12.275], [3.079, 13.066, 12.382], [12.029, 13.404, 2.171], [1.569, 13.939, 7.691], [0.62, 6.847, 1.669], [2.594, 9.934, 2.485], [12.988, 3.576, 9.025], [13.704, 12.861, 5.282], [5.376, 11.847, 0.67], [2.782, 10.42, 9.528], [5.889, 11.061, 4.054], [5.234, 13.237, 9.072]], "Se": [[12.721, 4.851, 12.806], [0.439, 9.366, 12.791], [8.757, 12.501, 4.88], [6.183, 8.242, 11.977], [8.355, 1.517, 3.887], [7.046, 12.043, 13.009], [3.511, 11.362, 4.176], [7.105, 2.11, 9.289], [0.812, 13.27, 11.767], [12.435, 5.873, 4.175], [10.735, 4.476, 13.869], [2.077, 4.026, 5.307], [3.981, 9.682, 6.326], [6.469, 6.101, 1.066], [6.083, 0.765, 3.585], [4.518, 0.372, 11.016], [10.98, 14.077, 13.048], [3.207, 6.793, 8.426], [0.298, 13.487, 1.926], [9.94, 0.157, 7.801], [6.335, 0.64, 7.599], [3.677, 13.46, 0.516], [13.778, 10.537, 4.931], [6.579, 1.823, 14.055], [11.945, 0.248, 4.442], [6.644, 8.689, 4.082], [9.531, 8.968, 7.075], [0.621, 9.552, 9.137], [14.067, 3.072, 13.699], [10.378, 12.365, 6.513], [4.358, 9.569, 0.776], [12.345, 8.746, 13.384], [3.885, 2.743, 6.07], [7.421, 3.585, 12.751], [0.745, 11.197, 1.223], [7.649, 8.02, 8.083], [10.271, 6.444, 3.386], [12.683, 2.678, 6.788], [3.006, 4.76, 0.695], [4.626, 5.08, 9.068], [11.404, 11.697, 13.244], [4.516, 8.787, 8.721], [0.658, 5.082, 9.291], [11.733, 6.475, 7.651], [12.541, 1.635, 10.373], [1.578, 3.148, 12.071], [9.197, 7.607, 13.902], [4.678, 7.826, 5.134], [8.366, 9.47, 0.968], [8.217, 3.488, 2.634], [11.113, 5.039, 9.39], [6.091, 4.758, 7.238], [4.796, 2.64, 3.84], [12.018, 11.728, 10.959], [1.603, 0.11, 5.272], [13.542, 12.841, 7.831], [11.021, 9.108, 8.851], [10.409, 0.633, 1.045], [0.785, 8.019, 10.911], [12.614, 8.121, 1.515], [10.078, 11.13, 9.835], [4.473, 5.641, 2.252], [7.097, 12.021, 2.291], [1.926, 6.63, 13.848], [13.675, 4.827, 2.47], [2.029, 1.782, 8.781], [8.482, 8.013, 11.679], [8.711, 5.025, 4.371], [6.519, 11.225, 9.295], [6.82, 11.869, 6.087], [8.343, 0.679, 10.692], [9.618, 3.053, 12.232], [8.059, 5.681, 8.13], [1.638, 7.988, 3.457], [13.224, 1.994, 3.309], [3.459, 10.678, 11.816], [11.008, 11.295, 2.194], [14.093, 6.119, 7.315], [3.274, 12.23, 7.973]]}}, "structure_relaxed_by_dft": {"cubic_cell_side_angstrom": 14.172, "positions_angstrom": {"Ga": [[6.496, 8.528, 1.672], [13.188, 10.392, 2.648], [5.878, 10.513, 11.405], [12.183, 0.434, 8.366], [0.657, 1.181, 10.917], [0.308, 2.353, 5.514], [6.558, 0.122, 12.152], [3.066, 13.054, 12.374], [12.162, 13.628, 1.978], [1.363, 13.827, 7.828], [0.702, 7.022, 1.775], [2.78, 10.02, 2.596], [12.756, 3.466, 9.258], [14.038, 13.086, 4.501], [5.434, 11.895, 0.634], [2.74, 10.342, 9.514], [6.01, 11.263, 4.051], [5.12, 13.132, 9.052]], "Se": [[12.752, 5.104, 13.065], [0.443, 9.448, 12.847], [9.106, 12.082, 4.657], [6.26, 8.199, 11.908], [8.243, 1.355, 3.499], [7.019, 12.008, 12.92], [3.644, 11.542, 4.233], [7.343, 1.86, 8.99], [0.742, 13.263, 11.983], [12.441, 6.012, 4.26], [10.712, 4.555, 13.941], [1.944, 4.114, 5.631], [4.065, 9.668, 6.36], [6.549, 6.237, 1.044], [5.84, 0.876, 3.441], [4.472, 0.335, 10.93], [9.818, 13.677, 13.644], [3.155, 6.685, 8.481], [0.521, 13.506, 2.067], [9.942, 13.695, 7.842], [6.079, 0.561, 7.476], [3.774, 13.541, 0.424], [13.803, 10.786, 4.919], [6.661, 1.834, 13.859], [12.017, 0.351, 4.299], [6.82, 8.872, 4.142], [9.342, 9.0, 6.942], [0.576, 9.43, 9.232], [14.166, 3.343, 13.875], [10.888, 12.262, 6.247], [4.458, 9.623, 0.832], [12.412, 8.826, 13.484], [3.796, 2.807, 6.214], [7.426, 3.607, 12.514], [0.895, 11.272, 1.282], [7.775, 7.845, 8.227], [10.24, 6.399, 3.414], [12.458, 2.489, 7.02], [3.055, 4.856, 0.765], [4.667, 5.055, 9.102], [11.064, 11.708, 13.224], [4.472, 8.7, 8.706], [0.511, 4.842, 9.575], [11.769, 6.492, 7.89], [12.351, 1.49, 10.593], [1.471, 3.147, 12.083], [9.238, 7.671, 13.983], [4.817, 7.927, 5.039], [8.492, 9.606, 0.951], [8.244, 3.435, 2.51], [11.05, 5.194, 9.689], [6.046, 4.729, 7.196], [4.827, 2.864, 3.985], [11.836, 11.86, 10.977], [1.605, 0.27, 5.464], [13.497, 12.67, 8.084], [11.101, 9.386, 8.478], [11.441, 0.981, 0.319], [0.834, 7.964, 11.053], [12.641, 8.211, 1.588], [9.991, 11.032, 9.801], [4.6, 5.702, 2.282], [7.151, 12.267, 2.252], [1.999, 6.767, 13.976], [13.838, 5.008, 2.651], [1.848, 1.655, 8.902], [8.594, 8.06, 11.731], [8.722, 4.91, 4.336], [6.487, 11.186, 9.221], [7.217, 12.097, 6.035], [8.386, 0.479, 10.559], [9.688, 3.205, 12.168], [8.087, 5.502, 8.109], [1.705, 8.155, 3.579], [13.245, 2.237, 3.428], [3.442, 10.658, 11.807], [11.141, 11.513, 2.137], [14.072, 5.904, 7.569], [3.165, 12.169, 7.953]]}}, "run_times": ["melt and quench on a learned NEP in LAMMPS, and an anneal on PET-MAD-S 1.6, 6 runs (97 to 104 atoms): 1,029 to 1,109 s each on 4 vCPUs (AMD EPYC).", "r²SCAN+rVV10 relaxation in VASP, 6 runs (97 to 104 atoms): 1,096 to 3,452 s each on 16 vCPUs (AMD EPYC, Intel Xeon).", "a step, with no result, 4 runs: 70 to 165 s each on 16 vCPUs (AMD EPYC, Intel Xeon).", "r²SCAN+rVV10 elastic constants in VASP, 5 runs (97 to 104 atoms): 875 to 1,368 s each on 16 vCPUs (AMD EPYC, Intel Xeon).", "HSE06 levels in VASP, 4 runs (97 to 104 atoms): 242 to 691 s each on 16 vCPUs (AMD EPYC, Intel Xeon).", "r²SCAN optical spectrum in VASP, 4 runs (97 to 104 atoms): 510 to 854 s each on 16 vCPUs (AMD EPYC).", "r²SCAN+rVV10 elastic constants in VASP, with no result: 409 s on 16 vCPUs (AMD EPYC)."]}